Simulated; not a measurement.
{"formula": "C14H9BrN2O2", "space_group": "P2_1", "property": "effective masses", "method": {"name": "r²SCAN+rVV10 without spin–orbit coupling or phonons, as the bare bands' conductivity masses, averaged over each edge's carriers at 300 K", "program": "The DFT code and BoltzTraP2 26.3.1"}, "notes": ["A carrier's mass is the harmonic mean over directions.", "The distance to the next band is the least at one k-point, among the states within 0.1 eV of the edge.", "A density-of-states mass gives the effective density of states at 300 K, and can lie under the conductivity mass where a band isn't parabolic.", "Values are capped at 50 mₑ. A heavier mass is only rough, and the interpolation's noise can make it far too light.", "Coordinates of k are in the reciprocal axes of the conventional cell.", "The remaining notes are on the crystal's structure and ground state.", "In a crystal of molecules, the gap in r²SCAN+rVV10 was typically 35 to 45% narrower than by G₀W₀ in our tests."], "caution": "Some of these results are doubtful; see the notes after them.", "structure": {"cell": {"a": 6.255, "b": 4.985, "c": 19.01, "beta": 97.92}, "sites": [["C", "2a", 0.0076, 0.0222, 0.3725], ["C", "2a", 0.0235, 0.882, 0.8001], ["C", "2a", 0.0377, 0.1934, 0.7264], ["C", "2a", 0.0466, 0.7992, 0.0817], ["C", "2a", 0.0689, 0.6742, 0.8524], ["C", "2a", 0.0934, 0, 0.1315], ["C", "2a", 0.0753, 0.7198, 0.5876], ["C", "2a", 0.1239, 0.4002, 0.6841], ["C", "2a", 0.164, 0.2737, 0.9532], ["C", "2a", 0.2827, 0.6443, 0.887], ["C", "2a", 0.291, 0.792, 0.6046], ["C", "2a", 0.3269, 0.443, 0.938], ["C", "2a", 0.34, 0.4756, 0.6998], ["C", "2a", 0.4244, 0.6724, 0.66], ["H", "2a", -0.0261, 0.8142, 0.5437], ["H", "2a", 0.1741, 0.9589, 0.386], ["H", "2a", 0.1714, 0.6621, 0.0699], ["H", "2a", 0.2, 0.1183, 0.9929], ["H", "2a", 0.2559, 0.0271, 0.1586], ["H", "2a", 0.3891, 0.9281, 0.8345], ["H", "2a", 0.4434, 0.3772, 0.7424], ["H", "2a", 0.4087, 0.2324, 0.3279], ["H", "2a", 0.4903, 0.4208, 0.965], ["O", "2a", 0.1791, 0.4273, 0.2304], ["O", "2a", 0.445, 0.8027, 0.8731], ["N", "2a", 0.169, 0.6362, 0.2797], ["N", "2a", 0.1633, 0.0412, 0.7761], ["Br", "2a", 0.4075, 1.0599, 0.5499]], "relaxed_in": "r²SCAN+rVV10", "starting_structure": "a measured one from the Crystallography Open Database"}, "values": {"electron_mass_mₑ": 18, "electron_masses_by_direction_mₑ": {"along b": 11, "at 19° from c": 16, "at 19° from the normal to the bc plane": "over 50"}, "electron_density_of_states_mass_mₑ": 11, "effective_density_of_conduction_states_at_300_K_per_cm3": 8.9e+20, "conduction_bottom_at": "near k = (0.33, 0, 0.33)", "distance_to_the_next_conduction_band_eV": 0.0, "hole_mass_mₑ": 6.2, "hole_masses_by_direction_mₑ": {"along b": 2.3, "at 18° from c": 23, "at 18° from the normal to the bc plane": "over 50"}, "hole_density_of_states_mass_mₑ": 12, "effective_density_of_valence_states_at_300_K_per_cm3": 1e+21, "valence_top_at": "near k = (0.38, 0.48, −0.62)", "distance_to_the_next_valence_band_eV": 0.0}, "ground_state": {"method": "r²SCAN+rVV10", "program": "dft", "energy_above_hull_meV_per_atom": 322, "magnetic_order": "none"}, "notes_on_the_results": {"notes": ["Electrons, whose edge lies at a point near k = (0.33, 0, 0.33): 10.8 mₑ along b, 15.8 at 19° from c and 150 at 19° from the normal to the bc plane, with a harmonic mean of 18.4. Their density-of-states mass, with all bands and valleys, is 10.8 mₑ. At the edge's own wavevector, the next band lies 0.15 eV higher. Among the states within 0.1 eV of the edge, that vertical distance falls to zero.", "Holes, whose edge lies at a point near k = (0.38, 0.48, −0.62): 2.27 mₑ along b, 22.9 at 18° from c and 1700 at 18° from the normal to the bc plane, with a harmonic mean of 6.18. Their density-of-states mass, with all bands and valleys, is 11.8 mₑ. At the edge's own wavevector, the next band lies 0.02 eV lower. Among the states within 0.1 eV of the edge, that vertical distance falls to zero.", "HSE06 puts the valence top near k = (0.49, 0.46, −0.51), so the holes' masses may differ from these.", "A check of the slopes at some points suggests that the interpolation makes the electrons about 9% too heavy.", "The remaining notes are on the crystal's structure and ground state.", "Its volume ends 7% smaller than in the measured structure from which it began. The calculation leaves out thermal and zero-point expansion."], "on_the_method": {"known_error": "We have no test on crystals of molecules or on bands as narrow as its electrons' and holes', whose masses depend strongly on the functional, and whose real carriers often hop as small polarons."}}, "run_times": {"this_property": ["r²SCAN+rVV10 single point with band energies, 6 runs (56 atoms, 18 k-points): from 12 s (bands at 32 k-points) to 87 s (bands at 62 k-points) on 16 vCPUs, summing to 5.2 min.", "BoltzTraP2, band interpolation and Boltzmann transport (56 atoms, 8 bands, 217 irreducible k-points): 4 s on 4 vCPUs (AMD EPYC).", "Together these used 83 vCPU-minutes."]}}